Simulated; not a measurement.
{"formula": "Mn4Pd5Pt", "space_group": "C2/m", "property": "altermagnetism and spin splitting", "method": {"name": "r²SCAN", "program": "dft", "known_error": "Its classing of a given order agreed with a second analysis for all 137 antiferromagnets in our tests, so it is as sure as the calculated order and structure."}, "notes": ["The values leave out spin–orbit coupling.", "The remaining notes are on the crystal's structure and ground state.", "r²SCAN can give a metal moments that are too large, or that the real one lacks, and can choose the wrong order.", "r²SCAN's large moments on Mn made several metals' volumes over 5% too large in our tests."], "structure": {"cell": {"a": 14.083, "b": 4.007, "c": 5.456, "beta": 105.62}, "sites": [["Mn", "4i", 0.1983, 0, 0.6071], ["Mn", "4i", 0.4056, 0, 0.186], ["Pd", "2a", 0, 0, 0], ["Pd", "4i", 0.2045, 0, 0.1103], ["Pd", "4i", 0.3937, 0, 0.6795], ["Pt", "2c", 0, 0, 0.5]], "relaxed_in": "r²SCAN", "starting_structure": "a calculated one from the Alexandria database"}, "values": {"is_altermagnet": false, "largest_spin_moment_within_a_sphere_μB": 4.15}, "ground_state": {"method": "r²SCAN", "program": "dft", "energy_above_hull_meV_per_atom": 13, "magnetic_order": "antiferromagnetic"}, "notes_on_the_results": {"notes": ["In the calculated order, spins are opposed in all of the Mn1–Mn2 pairs at 2.88 Å and in all of the Mn1–Mn1 pairs at 2.90 Å. An element's sites are numbered as they come in the structure. The real crystal's pattern can be another.", "It isn't an altermagnet, since a translation takes one spin's atoms to the other's, which makes the two spins' bands the same at every k-point. None of the orders that were searched is one."]}}